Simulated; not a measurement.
{"formula": "Ca2PdPtZn", "space_group": "Imm2", "property": "surface energy and work function", "of": {"face": "(1 1 0)", "terminations": ["Zn, with Ca at 0.75 Å beneath it as cut", "Ca, with PdPt at 1.15 Å beneath it as cut"]}, "method": {"name": "r²SCAN on a slab", "program": "dft", "known_error": "In our r²SCAN tests, work functions were 0.2 eV too low on average and up to 0.7 (37 faces of 16 crystals), and five elements' mean surface energies within 21% of measurement; compounds' are untested."}, "notes": ["The surface stress is rough: in our test on one face of a metal, it went from 0.8 to 1.9 N/m with the mesh and the thickness.", "The cut breaks 14.5 Ca–Zn (3.31 to 3.37 Å), 10.9 Ca–Ca (3.44 to 3.67 Å), 7.2 Ca–Pd (3.07 Å), 7.2 Ca–Pt (3.05 Å), 3.6 Pd–Zn (2.59 Å) and 3.6 Pt–Zn (2.56 Å) bonds per nm², for the two new faces together.", "The slab's two sides differ, so its energy and stress are their means, and any pair of numbers is in the order of the terminations.", "The slab is bare and stoichiometric. A learned potential (PET-OMat) chose its cut and starting positions, from which r²SCAN relaxed it, with its middle held. A reconstruction may have been missed, and no other thickness was tried.", "The values leave out spin–orbit coupling."], "values": {"mean_surface_energy_J_per_m2": 1.04, "work_function_eV": [3.3, 2.41], "mean_tensile_surface_stress_averaged_over_directions_N_per_m": 1.3, "outer_atoms_move_out_from_slab_middle_A": [{"Zn": -0.21}, {"Ca": -0.1}]}, "structure": {"cell": {"a": 4.23, "b": 8.703, "c": 5.708}, "sites": [["Ca", "4d", 0, 0.3021, 0], ["Pd", "2a", 0, 0, 0.2549], ["Pt", "2a", 0, 0, 0.7405], ["Zn", "2b", 0, 0.5, 0.4944]], "relaxed_in": "r²SCAN", "starting_structure": "a calculated one from the Open Quantum Materials Database", "slab": {"atoms": 20, "thickness_A": 15.2, "surface_cell": {"a": 5.62, "b": 5.62, "gamma": 118.9}}}, "ground_state": {"method": "r²SCAN", "program": "dft", "energy_above_hull_meV_per_atom": 0, "magnetic_order": "none"}, "notes_on_the_results": {"notes": ["Another cut of this face gives 1.02 J/m²."]}, "run_times": {"this_property": ["The learned potential PET-OMat, first guess at the structure, which DFT may not use (5 atoms): 9 s on 4 vCPUs (AMD EPYC).", "The learned potential PET-OMat, screening and relaxations of candidate slabs, 3 runs (at most 112 atoms): from 32 s (1 face) to 93 s (12 faces) on 16 vCPUs, summing to 2.7 min.", "r²SCAN relaxation in a fixed cell, 5 runs (cell with vacuum, 4 steps): from 14 s (15 atoms, 81 k-points) to 2.0 min (40 atoms, 28 k-points) on 16 vCPUs, summing to 4.3 min.", "r²SCAN single point, 7 runs: from 43 s (15 atoms, 169 k-points, cell with vacuum) to 2.4 min (40 atoms, 60 k-points, cell with vacuum) on 16 vCPUs (Intel Xeon), summing to 9.2 min.", "r²SCAN single point, 2 runs (5 atoms): 2.1 min (1,950 k-points) and 2.2 min (1,800 k-points) on 4 vCPUs (Intel Xeon).", "Together these used 4.6 vCPU-hours.", "These runs were for 5 cuts of its faces together."]}}